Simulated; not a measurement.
{"material": "amorphous Si₀.₉Al₀.₁O₁.₄₂N₀.₃₅ on GaN", "family": "amorphous insulators on GaN and silicon carbide", "design": {"channel": "GaN", "host": "Si", "guest": "Al", "share": 0.1, "nitrogen": 0.2}, "what": "band alignment of amorphous Si₀.₉Al₀.₁O₁.₄₂N₀.₃₅ on GaN(0001)", "method": "The line-up is the mean of 10 stacks in r²SCAN, and the insulator's edges are the median of 6 vibrating cells in dielectric-dependent PBE0. All were quenched with the learned potential PET-MAD. The channel's edges are HSE06's, with spin–orbit coupling. The code is our DFT code, but for the channel's lattice and spin–orbit shift and the permittivity, which are VASP's. The interfaces are abrupt, with no interlayer. A stack has a gap if r²SCAN gives it over 0.3 eV at its one k-point. The others are averaged in, and the barriers are unsound if they are the majority. The optical permittivity is from r²SCAN in VASP.", "check_against_measurements": {"summary": "Barriers for holes were compared with 18 photoemission values from three groups, mostly of simple oxides on GaN. A change of insulator within one group's values was 0.63 eV off, against 1.03 eV for predicting no change, but among the metal oxides alone it was hardly better than predicting no change. Barriers for electrons failed the same check (1.6 eV off, no better than no change), and oxynitrides, the interface's own dipole and the other properties are unchecked.", "properties": {"barrier for holes": {"bar": "missed, with an error in a change of 0.63 eV, where 0.5 was allowed and predicting no change gives 1.03", "least_change_taken_as_resolved": "0.65 eV"}}, "failed": {"barrier for electrons": "an error in a change of 1.63 eV, against a bar of 0.50 and 1.60 for predicting no change"}}, "known_limit": "Against 12 measured cases on GaN and SiC, ten of this method's conduction edges were within about 0.8 eV, as often high as low. MgO's was about 3 eV too low, and that of an oxide of Al and Ti 1.5 eV too high. So a change in the barrier for electrons between insulators was no better than predicting none.", "caveats": ["By our own rule, a cell is partly crystallised if its cations' strongest Bragg peak is over half a perfect crystal's. Glassy ones have 0.15 to 0.4 of it, and some lie between.", "The hybrid's gaps of these glasses can miss those of real films by about 2 eV either way. Silica's is 9.9 eV against a measured 8.9 (Afanas'ev and Stesmans, 2000), and MgO's barriers on GaN are 2.3 eV for holes and 0.1 for electrons, against a measured 1.2 and 2.8 (Supardan and colleagues, 2019)."], "against_photoemission": "This very pair wasn't compared. In the check's SiO₂ on GaN, the barrier for holes is within 0.1 eV of the median of 2 series of measurements (whose values span 1.2 eV). Nitrogen moves the valence edge, and this design may miss by another amount.", "percent_of_stacks_with_a_gap": 30.0, "channel_gap_ev": 3.154, "values": {"electron_barrier_ev": null, "hole_barrier_ev": null, "insulator_gap_ev": 7.219, "density_g_cm3": 2.387, "optical_permittivity": 2.466}, "standard_errors_of_sampling": {"electron_barrier_ev": 0.233, "hole_barrier_ev": 0.305, "insulator_gap_ev": 0.352, "density_g_cm3": 0.028, "optical_permittivity": 0.016}, "partly_crystallised_but_counted_with_the_rest": {"stacks": "0 of 10", "cells_of_the_glass": "0 of 6"}, "definitions": "The barrier for holes is the channel's valence edge less the insulator's, and that for electrons is the insulator's conduction edge less the channel's. By our own rule, the glass's valence edge passes over one filled level for every 20 anions, which in oxides usually puts it 0.2 to 0.7 eV under the highest, and with nitrogen can put it further. Its conduction edge passes over up to as many empty levels that are spread over fewer than ten atoms.", "notes_on_the_results": {"why_null": "Most of this design's stacks have no gap, so charge can cross their interfaces and pin the line-up. The mean barriers are left null, as are those of each stack with no gap."}, "run_times": ["r²SCAN and HSE06 on the channel's crystal in our DFT code (4 atoms): 11 s on 16 vCPUs (Intel Xeon).", "melt, quench and vibrations of the glass with PET-MAD, 6 runs (119 atoms): 1,418 to 2,712 s each on 4 vCPUs (AMD EPYC, Intel Xeon).", "r²SCAN relaxation of the glass in our DFT code, 6 runs (119 atoms): 96 to 355 s each on 16 vCPUs (AMD EPYC, Intel Xeon).", "levels of the glass in our DFT code, once with HSE06 and twice with dielectric-dependent PBE0, 6 runs (119 atoms): 161 to 348 s each on 16 vCPUs (AMD EPYC, Intel Xeon).", "melt and quench of the insulator on the channel with PET-MAD, 10 runs (312 atoms): 857 to 2,342 s each on 16 vCPUs (AMD EPYC, Intel Xeon).", "r²SCAN relaxation of the stack in our DFT code, 10 runs (402 atoms): 394 to 1,782 s each on 16 vCPUs (AMD EPYC, Intel Xeon)."]}